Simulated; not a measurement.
{"formula": "YCu4Al", "space_group": "Cmmm", "property": "optical response and colour of a metal", "method": {"name": "r²SCAN", "program": "dft", "known_error": "In our tests on 21 metals, its reflectance near 633 nm missed the measured one by 4 percentage points in the median, but by 19 to 28 in copper, TiN and AuAl₂, and in an earlier test by 38 in VN."}, "notes": ["The spectrum is that of independent particles, without local fields or spin–orbit coupling. The free electrons' damping isn't calculated, but taken as 0.1 eV. The transitions between bands are smeared by 0.1 eV, and their lifetimes, which would smooth peaks and dips, are left out.", "A reflectance is a flat surface's at normal incidence, and the colour is that of its mirror reflection in daylight. They and ε are means over polarisations. The film is free-standing and has that mean ε, and the sunlight is AM1.5G. The sphere is far smaller than the wavelength, and a value for a range is a mean over photon energy.", "r²SCAN puts the filled d bands of Cu too high, so any transitions from them begin too low, in a true metal by some tenths of an eV.", "The lowest plasmon is taken as the first energy at which ε₁ rises through zero with an ε₂ under 2, or under 5 if that zero is sharp. The strongest peak of energy loss can lie far higher. Over 8 eV ε₁ often grazes zero, so the plasmon can be many eV wide, and another zero could have counted. Its energy hasn't been tested against measurement."], "caution": "The crystal's structure or ground state is in some doubt; see the notes after the results.", "values": {"unscreened_plasma_energy_of_free_electrons_eV": 6.04, "least_unscreened_plasma_energy_over_polarisations_eV": 5.32, "polarisation_of_plasmon_and_onset": "along c", "lowest_plasmon_eV": 13.35, "interband_onset_eV": null, "reflectance_percent": {"450 nm": 40, "550 nm": 63, "633 nm": 74, "650 nm": 76}, "permittivity_at_633_nm": {"ε1": -11, "ε2": 7.5}, "interband_ε2": {"0.5 eV": 86, "0.75 eV": 47, "1 eV": 26, "1.25 eV": 22, "1.5 eV": 15, "2 eV": 6.9, "3 eV": 7.2, "5 eV": 7.8}, "plasmonic_quality_−ε1/ε2_at_633_nm": 1.5, "colour_CIELAB": {"L*": 83, "a*": 2, "b*": 22, "C*": 22}, "sunlight_absorbed_by_an_opaque_piece_percent": 29, "daylight_through_a_10_nm_film_percent": 47, "width_of_hyperbolic_range_eV": 0.0, "absorption_of_a_small_sphere_in_water_um2_per_um3": {"400 to 700 nm": 31, "700 to 1350 nm": 3.2}, "mean_interband_ε2_from_800_to_2500_nm": 35}, "structure": {"cell": {"a": 5.076, "b": 8.654, "c": 4.117}, "sites": [["Y", "2a", 0, 0, 0], ["Cu", "4f", 0.25, 0.25, 0.5], ["Cu", "4i", 0, 0.3326, 0], ["Al", "2c", 0.5, 0, 0.5]], "relaxed_in": "r²SCAN", "starting_structure": "a calculated one, made by putting other elements into a structure from the Materials Project or the Crystallography Open Database and relaxing it with the learned potential PET-OMat"}, "ground_state": {"method": "r²SCAN", "program": "dft", "energy_above_hull_meV_per_atom": 0, "magnetic_order": "none"}, "notes_on_the_results": {"notes": ["The free electrons' plasma energy is 6.04 eV (5.3 along a, 6.2 along b and 6.5 along c). The plasmon is given for light polarised along c, where the crystal conducts best. That polarisation's ε₁ first rises through zero at 3.16 eV, but with an ε₂ of 6.4 that is too damped to count as a plasmon. The lowest zero that is sharp, or has little loss, is the plasmon at 13.35 eV.", "Up to 8 eV, the mean ε₂ of the transitions between bands has a local peak of 9.3 at 4.0 eV. For light polarised along c, the ε₂ of the transitions between bands is already over 1 at 0.3 eV, the lowest energy that is looked at, so no onset is given. A clear window, in which it stays under 1 just above the plasmon, is looked for only where the plasmon lies under 5 eV.", "At 633 nm, depending on the polarisation, it reflects 71% along a, 77% along b and 74% along c, a contrast of 7 points by the unrounded values.", "Between 0.5 and 5 eV, a small sphere of it in water absorbs with its most prominent peak at 2.48 eV, where its cross-section for each volume is 45 μm² per μm³ and ε is −3.7 + 5.1i for the polarisation that absorbs most. By 5 eV that cross-section has risen further, to 64. The sphere's plasmon needs ε₁ near −3.5 and a small ε₂.", "From 3.90 eV to 4.56 eV, ε₁ is negative for one polarisation and positive for another, and that is the widest of several such stretches. But to count as hyperbolic it has to be larger in size than ε₂ in both, and no such range is 0.05 eV wide. Within that stretch it comes nearest at 4.32 eV, where ε is −2.7 + 7.7i along a, −0.99 + 11i along b and 1.8 + 8.2i along c.", "The remaining notes are on the crystal's structure and ground state.", "Learned potentials relaxed some other structures of this formula and put them higher, and DFT didn't calculate them, so one may still be lower."]}, "run_times": {"this_property": ["r²SCAN single point with independent-particle optics (6 atoms, 756 k-points, 80 bands, k·p interpolation between the k-points): 69 s on 4 vCPUs (AMD EPYC)."]}}